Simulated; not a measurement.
{"formula": "CaNi2O4", "space_group": "P2/c", "property": "phonon spectrum", "method": {"name": "harmonic phonons by finite displacements in r²SCAN+U", "program": "The DFT code for the forces and phonopy 4.13 for the interpolation, with our own scripts for the force constants and sums", "known_error": "In our tests of r²SCAN on magnetic insulators, mostly with a U, the highest optical frequency at Γ, without any longitudinal shift, was typically 1% from the measured one and at worst 35% (17 crystals), and the entropy, which lacks the spins' part, up to 22% too low (4)."}, "notes": ["The force constants are from frozen waves at 8 distinct wavevectors, on a superlattice that is at least 9 Å across.", "The LO–TO splitting is from Born charges and ε∞ found by perturbation theory with PBEsol+U, on the crystal as relaxed in PBEsol+U, with a U of 6.2 eV on Ni, so the longitudinal modes and the highest frequency are less sure than the rest.", "The optical frequencies at Γ are without the shift of the longitudinal modes.", "On a superlattice under 10 Å across the displacements may be off by 5% or more, since it has few of the long waves on which they rest.", "The sums over the modes are given whether or not the crystal survives to each temperature, and leave out anharmonicity, thermal expansion and the spins' part.", "The forces are those of its calculated ferrimagnetic order at 0 K.", "An instability between the calculated wavevectors could be missed, as could a weak one to a uniform strain.", "The Debye temperature is that of a Debye spectrum with the same mean frequency, and can lie far from the usual one, which rests on the sound waves.", "The dispersion's lines are in the reciprocal axes of the conventional cell, and run from Γ up to the wave that doubles the primitive cell. A point with * is interpolated, which is least sure for the lowest branches, and can make a real mode imaginary. At ζ = 0 the longitudinal modes have their shift for that direction. On a superlattice under 10 Å across, a low mode with * can be off by half or more, as one was in our test of HfVGe.", "Wavevectors q are in the reciprocal axes of the conventional cell.", "The remaining notes are on the crystal's structure and ground state.", "In our tests on oxides, the gap in r²SCAN with a U missed measured ones by 0.5 eV on average, and was about as often too wide as too narrow.", "r²SCAN+U can choose the wrong magnetic order, or give one to a crystal that really has none."], "caution": "The crystal's structure or ground state is in some doubt; see the notes after the results.", "values": {"has_imaginary_modes": false, "highest_frequency_cm-1": 672, "optical_frequencies_at_gamma_cm-1": [58, 74, 126, 129, 149, 164, 181, 187, 193, 201, 203, 219, 220, 221, 224, 230, 246, 248, 248, 251, 260, 267, 268, 269, 275, 275, 276, 287, 288, 306, 314, 319, 322, 346, 357, 371, 374, 383, 384, 388, 389, 391, 396, 398, 399, 399, 405, 427, 433, 437, 439, 443, 446, 465, 469, 474, 487, 514, 516, 528, 529, 534, 535, 540, 546, 546, 550, 553, 562, 563, 568, 573, 588, 592, 602, 606, 616, 619, 626, 631, 667], "highest_longitudinal_frequency_at_gamma_cm-1": 672, "frequencies_at_zone_boundary_cm-1": {"q = (0, 0, 1/2)": [37, 37, 45, 45, 108, 108, 136, 136, 159, 159, 197, 197, 200, 200, 202, 202, 236, 236, 244, 244, 247, 247, 256, 256, 267, 267, 272, 272, 274, 274, 284, 284, 314, 314, 347, 347, 356, 356, 379, 379, 384, 384, 390, 390, 392, 392, 401, 401, 404, 404, 430, 430, 436, 436, 447, 447, 467, 467, 483, 483, 516, 516, 528, 528, 535, 535, 543, 543, 549, 549, 562, 562, 564, 564, 582, 582, 599, 599, 612, 612, 622, 622, 670, 670], "q = (0, 1/2, 0)": [65, 115, 132, 136, 136, 153, 154, 165, 169, 175, 178, 187, 187, 196, 206, 206, 209, 220, 224, 225, 225, 230, 231, 241, 242, 246, 254, 256, 261, 263, 270, 283, 301, 314, 326, 333, 338, 343, 344, 349, 357, 358, 382, 385, 387, 389, 390, 391, 428, 430, 446, 449, 457, 466, 466, 467, 474, 478, 498, 499, 504, 521, 526, 526, 532, 533, 537, 547, 548, 553, 554, 564, 568, 568, 577, 580, 590, 598, 611, 624, 626, 630, 643, 652], "q = (1/2, 1/2, 0)": [84, 125, 125, 126, 137, 138, 155, 160, 169, 180, 182, 184, 192, 194, 197, 207, 210, 214, 221, 221, 235, 236, 237, 238, 244, 261, 276, 276, 276, 287, 288, 293, 293, 297, 313, 314, 316, 318, 320, 320, 352, 356, 363, 364, 390, 397, 420, 429, 434, 436, 437, 439, 464, 467, 469, 476, 478, 488, 493, 495, 504, 519, 521, 521, 530, 534, 536, 538, 543, 544, 564, 568, 569, 571, 580, 581, 584, 598, 604, 610, 630, 630, 631, 647], "q = (1/2, 0, 1/2)": [90, 90, 119, 119, 125, 125, 149, 149, 168, 168, 180, 180, 188, 188, 200, 200, 209, 209, 210, 210, 238, 238, 252, 252, 260, 260, 279, 279, 285, 285, 291, 291, 301, 301, 327, 327, 358, 358, 361, 361, 368, 368, 379, 379, 396, 396, 409, 409, 425, 425, 428, 428, 439, 439, 460, 460, 465, 465, 494, 494, 503, 503, 530, 530, 532, 532, 536, 536, 552, 552, 558, 558, 564, 564, 580, 580, 598, 598, 622, 622, 629, 629, 642, 642], "q = (1/2, 0, 0)": [93, 101, 114, 123, 130, 135, 138, 139, 170, 171, 172, 180, 192, 193, 196, 197, 206, 206, 208, 209, 232, 247, 250, 254, 259, 271, 275, 280, 281, 286, 289, 295, 297, 305, 320, 335, 359, 359, 361, 362, 367, 368, 370, 383, 395, 398, 410, 414, 421, 426, 428, 428, 437, 438, 458, 461, 464, 466, 490, 500, 504, 504, 528, 529, 532, 534, 535, 539, 549, 552, 555, 561, 562, 565, 576, 583, 599, 605, 614, 617, 631, 635, 638, 646], "q = (0, 1/2, 1/2)": [98, 98, 131, 131, 139, 139, 158, 158, 169, 169, 192, 192, 197, 197, 204, 204, 210, 210, 222, 222, 231, 231, 238, 238, 243, 243, 252, 252, 260, 260, 278, 278, 308, 308, 330, 330, 341, 341, 350, 350, 354, 354, 384, 384, 387, 387, 390, 390, 428, 428, 448, 448, 462, 462, 467, 467, 483, 483, 489, 489, 511, 511, 527, 527, 530, 530, 546, 546, 550, 550, 560, 560, 568, 568, 582, 582, 589, 589, 622, 622, 630, 630, 644, 644], "q = (1/2, 1/2, 1/2)": [102, 102, 128, 128, 138, 138, 162, 162, 174, 174, 174, 174, 194, 194, 203, 203, 212, 212, 221, 221, 237, 237, 239, 239, 256, 256, 273, 273, 279, 279, 292, 292, 300, 300, 308, 308, 316, 316, 320, 320, 357, 357, 362, 362, 394, 394, 426, 426, 434, 434, 437, 437, 465, 465, 472, 472, 484, 484, 494, 494, 511, 511, 519, 519, 534, 534, 537, 537, 543, 543, 564, 564, 573, 573, 576, 576, 590, 590, 611, 611, 625, 625, 643, 643]}, "dispersion_cm-1": {"(ζ, 0, 0)": {"ζ = 0": [0, 0, 0, 58, 74, 126, 129, 154, 164, 181, 187, 193, 201, 203, 219, 220, 221, 224, 231, 247, 248, 248, 252, 265, 267, 268, 269, 275, 275, 276, 287, 288, 306, 318, 320, 322, 346, 357, 374, 379, 383, 384, 388, 389, 392, 397, 399, 399, 405, 408, 427, 433, 437, 439, 446, 457, 465, 469, 474, 487, 516, 517, 528, 529, 534, 535, 545, 546, 546, 550, 562, 562, 563, 568, 576, 588, 592, 602, 616, 619, 623, 626, 644, 667], "ζ = 1/4*": [50, 66, 87, 98, 101, 133, 133, 154, 158, 160, 183, 186, 194, 194, 211, 214, 216, 219, 223, 237, 239, 241, 250, 255, 261, 266, 268, 272, 280, 283, 298, 300, 311, 312, 316, 324, 352, 353, 363, 371, 375, 376, 379, 384, 394, 397, 404, 406, 412, 417, 427, 437, 440, 440, 456, 457, 464, 471, 482, 487, 512, 513, 525, 530, 534, 536, 540, 541, 549, 552, 556, 559, 561, 576, 579, 580, 595, 605, 613, 617, 623, 630, 645, 654], "ζ = 1/2": [93, 101, 114, 123, 130, 135, 138, 139, 170, 171, 172, 180, 192, 193, 196, 197, 206, 206, 208, 209, 232, 247, 250, 254, 259, 271, 275, 280, 281, 286, 289, 295, 297, 305, 320, 335, 359, 359, 361, 362, 367, 368, 370, 383, 395, 398, 410, 414, 421, 426, 428, 428, 437, 438, 458, 461, 464, 466, 490, 500, 504, 504, 528, 529, 532, 534, 535, 539, 549, 552, 555, 561, 562, 565, 576, 583, 599, 605, 614, 617, 631, 635, 638, 646]}, "(0, ζ, 0)": {"ζ = 0": [0, 0, 0, 58, 74, 126, 129, 149, 164, 186, 187, 193, 203, 204, 219, 220, 221, 224, 230, 246, 248, 250, 251, 260, 267, 268, 269, 275, 276, 276, 287, 288, 306, 314, 319, 322, 346, 357, 371, 374, 383, 384, 388, 391, 392, 396, 398, 399, 402, 405, 427, 433, 437, 439, 443, 446, 465, 469, 473, 487, 514, 519, 528, 529, 534, 540, 544, 546, 550, 553, 557, 562, 563, 568, 573, 592, 593, 602, 606, 619, 626, 631, 648, 672], "ζ = 1/4*": [43, 72, 97, 117, 121, 138, 143, 154, 171, 181, 183, 190, 194, 200, 203, 207, 214, 220, 220, 226, 229, 235, 241, 244, 249, 256, 260, 270, 279, 281, 300, 309, 313, 314, 325, 326, 331, 332, 356, 358, 360, 364, 370, 379, 382, 383, 405, 407, 423, 426, 436, 438, 449, 459, 463, 469, 471, 474, 478, 488, 509, 510, 521, 527, 538, 542, 543, 549, 550, 554, 557, 559, 562, 570, 572, 589, 593, 608, 609, 615, 631, 632, 639, 657], "ζ = 1/2": [65, 115, 132, 136, 136, 153, 154, 165, 169, 175, 178, 187, 187, 196, 206, 206, 209, 220, 224, 225, 225, 230, 231, 241, 242, 246, 254, 256, 261, 263, 270, 283, 301, 314, 326, 333, 338, 343, 344, 349, 357, 358, 382, 385, 387, 389, 390, 391, 428, 430, 446, 449, 457, 466, 466, 467, 474, 478, 498, 499, 504, 521, 526, 526, 532, 533, 537, 547, 548, 553, 554, 564, 568, 568, 577, 580, 590, 598, 611, 624, 626, 630, 643, 652]}, "(0, 0, ζ)": {"ζ = 0": [0, 0, 0, 58, 74, 126, 129, 149, 164, 181, 187, 193, 201, 203, 219, 220, 221, 224, 230, 248, 248, 249, 251, 262, 267, 268, 269, 275, 276, 276, 287, 288, 306, 319, 322, 346, 357, 366, 374, 383, 384, 387, 388, 389, 393, 396, 399, 399, 402, 405, 427, 433, 437, 439, 444, 446, 465, 469, 481, 487, 514, 516, 528, 529, 535, 535, 540, 546, 546, 550, 560, 562, 563, 568, 578, 588, 592, 602, 608, 616, 619, 626, 663, 667], "ζ = 1/4*": [19, 22, 52, 57, 64, 129, 136, 148, 149, 173, 192, 194, 198, 201, 210, 211, 228, 235, 237, 246, 247, 250, 251, 263, 263, 268, 270, 274, 275, 275, 286, 286, 309, 317, 333, 347, 356, 363, 375, 383, 384, 385, 389, 389, 391, 394, 400, 401, 402, 405, 428, 432, 436, 437, 445, 446, 466, 468, 481, 486, 515, 516, 528, 528, 535, 535, 541, 545, 547, 550, 561, 562, 563, 567, 580, 585, 595, 601, 609, 615, 620, 625, 666, 669], "ζ = 1/2": [37, 37, 45, 45, 108, 108, 136, 136, 159, 159, 197, 197, 200, 200, 202, 202, 236, 236, 244, 244, 247, 247, 256, 256, 267, 267, 272, 272, 274, 274, 284, 284, 314, 314, 347, 347, 356, 356, 379, 379, 384, 384, 390, 390, 392, 392, 401, 401, 404, 404, 430, 430, 436, 436, 447, 447, 467, 467, 483, 483, 516, 516, 528, 528, 535, 535, 543, 543, 549, 549, 562, 562, 564, 564, 582, 582, 599, 599, 612, 612, 622, 622, 670, 670]}}, "density_of_states": {"bin_width_cm-1": 40, "percent_of_modes": [0, 1, 3, 5, 7, 9, 9, 6, 7, 7, 6, 7, 5, 11, 7, 6, 2]}, "mean_frequency_cm-1": 374, "mean_frequency_by_element_cm-1": {"Ca": 222, "Ni": 306, "O": 445}, "debye_temperature_of_the_mean_frequency_K": 717, "widest_gap_cm-1": 0, "zero_point_energy_meV_per_atom": 69.5, "vibrational_free_energy_meV_per_atom": {"50 K": 69, "100 K": 69, "200 K": 62, "298 K": 48, "600 K": -29, "1000 K": -187}, "vibrational_entropy_J_per_K_mol_atoms": {"50 K": 0.6, "100 K": 3.0, "200 K": 10.0, "298 K": 16.7, "600 K": 31.6, "1000 K": 43.7}, "isochoric_heat_capacity_J_per_K_mol_atoms": {"50 K": 1.6, "100 K": 6.1, "200 K": 14.3, "298 K": 18.8, "600 K": 23.1, "1000 K": 24.3}, "isochoric_specific_heat_at_298_K_J_per_g_K": 0.594, "mean_on_site_force_constant_N_per_m": {"Ca": 132, "Ni": 398, "O": 205}, "rms_displacement_along_one_axis_at_298_K_Å": {"Ca": 0.08, "Ni": 0.061, "O": 0.078}, "rms_displacement_along_one_axis_at_0_K_Å": {"Ca": 0.047, "Ni": 0.035, "O": 0.054}, "rms_displacement_by_axis_at_298_K_Å": {"Ca": {"a": 0.088, "b": 0.084, "c": 0.075}, "Ni": {"a": 0.061, "b": 0.055, "c": 0.067}, "O": {"a": 0.079, "b": 0.075, "c": 0.082}}}, "structure": {"cell": {"a": 5.842, "b": 4.942, "c": 11.935, "beta": 114.83}, "sites": [["Ca", "2e", 0, 0.1369, 0.25], ["Ca", "2f", 0.5, 0.5272, 0.25], ["Ni", "2a", 0, 0, 0], ["Ni", "2d", 0.5, 0, 0], ["Ni", "4g", 0.2418, 0.4961, 0.9916], ["O", "4g", 0.116, 0.3224, 0.0986], ["O", "4g", 0.1959, 0.1733, 0.9038], ["O", "4g", 0.3029, 0.1838, 0.586], ["O", "4g", 0.3862, 0.328, 0.3969]], "relaxed_in": "r²SCAN+U (U = 2.4 eV on Ni)", "starting_structure": "a calculated one from the Materials Project"}, "ground_state": {"method": "r²SCAN+U", "program": "dft", "energy_above_hull_meV_per_atom": 7, "magnetic_order": "ferrimagnetic", "kind_of_order_is_decided_in_this_method": false}, "notes_on_the_results": {"notes": ["The zone's boundary is listed only where a wave doubles the cell. The softest mode there has 57% of its kinetic energy on Ni, 30% on O and 13% on Ca, and moves the atoms mostly along a.", "The spectrum has no gap wider than 6 cm⁻¹.", "The remaining notes are on the crystal's structure and ground state.", "The magnetic order is undecided, since the lowest states are too close to rank with confidence."]}, "run_times": {"this_property": ["r²SCAN+U single point, 2 runs (28 atoms, 192 k-points, spin-polarised): 57 s to 2.1 min each on 16 vCPUs (AMD EPYC).", "r²SCAN+U single point, 201 runs (spin-polarised): from 92 s (28 atoms, 192 k-points) to 7.0 min (56 atoms, 96 k-points) on 16 vCPUs, summing to 12 h.", "PBEsol+U single point, 2 runs (28 atoms, 36 k-points, spin-polarised): 25 to 26 s each on 4 vCPUs (AMD EPYC).", "PBEsol+U single point (28 atoms, 128 k-points, spin-polarised): 25 s on 16 vCPUs (AMD EPYC).", "PBEsol+U search for the lowest filling of the orbitals (28 atoms, 8 k-points, spin-polarised, light settings): 30 s on 4 vCPUs (AMD EPYC).", "PBEsol+U relaxation (28 atoms, 60 k-points, spin-polarised, 8 steps): 30 s on 16 vCPUs (AMD EPYC).", "PBEsol+U single point with band energies, 3 runs (28 atoms, 128 k-points, spin-polarised): from 27 s (bands at 20 k-points) to 57 s (bands at 152 k-points) on 16 vCPUs (AMD EPYC), summing to 2.2 min.", "PBEsol+U DFPT permittivity and Born charges with their ground state (28 atoms, 128 k-points, further k-points of its own for the field's response, spin-polarised): 5.2 min on 16 vCPUs (AMD EPYC).", "phonopy, phonon spectrum and thermal properties from given force constants (28 atoms): 8 s on 4 vCPUs (AMD EPYC).", "phonopy, phonon density of states from given force constants (28 atoms): 4 s on 4 vCPUs (AMD EPYC).", "phonopy, phonon dispersion from given force constants (28 atoms): 2 s on 4 vCPUs (AMD EPYC).", "Together these used 192 vCPU-hours."]}}